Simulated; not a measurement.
{"series": "Reduction of Te(VI) with 3 × fluoride, at a net charge of q, to Te(IV), with a proton for each electron", "what_changes": "the net charge q, by protons", "about": "These values are gathered from the members' own records, and the series may have further members that aren't given here. A pair of members is compared in the methods that have both. The methods disagree on it if two put it in opposite orders, each by more than any stated margin, and it's otherwise too close to tell if one is within that margin. Signs are counted likewise. A percentage is null where the mean size is within the margin. Agreement between methods doesn't show that they're right.", "quantities": [{"quantity": "standard potential against the hydrogen electrode, in V, with 12 outer waters", "methods_and_checks": ["Single points in def2-TZVPD and SMD water, with any CCSD(T) in a local approximation (DLPNO) and near its basis limit, on B3LYP-D4's structures and vibrations of the lowest forms that a learned potential proposed, at 25 °C. Any CCSD(T) has ωB97M-V's outer waters. All methods share their arrangements, which scatter by about 6 kJ/mol a solute, so small differences between members may be chance. Against 76 potentials that were measured, or follow from measured constants, ωB97M-V's values with 12 outer waters were 0.20 V off on average (34% of their mean size), with a mean error of +0.12. The other methods' average misses were: PBE0-D3(BJ) 0.19, r²SCAN-D4 0.31, CCSD(T) 0.08 (on 12). Between like-charged cases that differ only in the ion or the ligand, the 104 changes were off by 35% of their measured mean size, and 96% of the 83 of 0.2 V or more had the right sign. Within one oxidation state, the 46 changes were off by 14% of their measured mean size, and 100% of the 35 of 0.2 V or more had the right sign. The check of ωB97M-V, whose marks were 0.3 V, 50% and 85%, was passed."], "members": [{"member": "q = −1", "note": "[TeOF₃(OH)₂]⁻ + 2 H⁺ + 2 e⁻ ⇌ [TeF₃(OH)₂]⁻ + H₂O.", "ωB97M-V": 1.15, "PBE0-D3(BJ)": 1.16, "r²SCAN-D4": 1.02, "CCSD(T)": 1.05}, {"member": "q = −2", "note": "[TeO₂F₃(OH)]²⁻ + 2 H⁺ + 2 e⁻ ⇌ [TeOF₃(OH)]²⁻ + H₂O.", "ωB97M-V": 1.11, "PBE0-D3(BJ)": 1.13, "r²SCAN-D4": 1.01, "CCSD(T)": 1.03}], "agreement": {"margin": 0.05, "all methods": {"on_each_member's_sign": {"agree": 2, "disagree": 0}, "on_each_pair's_order": {"agree": 0, "disagree": 0, "too_close_to_tell": 1}}, "PBE0-D3(BJ) against ωB97M-V": {"on_each_member's_sign": {"agree": 2, "disagree": 0}, "on_each_pair's_order": {"agree": 0, "disagree": 0, "too_close_to_tell": 1}, "mean_difference": 0.015, "mean_absolute_difference_as_percent_of_the_mean_size": 1.3, "mean_absolute_difference_in_changes_between_members_as_percent_of_their_mean_size": null}, "r²SCAN-D4 against ωB97M-V": {"on_each_member's_sign": {"agree": 2, "disagree": 0}, "on_each_pair's_order": {"agree": 0, "disagree": 0, "too_close_to_tell": 1}, "mean_difference": -0.115, "mean_absolute_difference_as_percent_of_the_mean_size": 10.2, "mean_absolute_difference_in_changes_between_members_as_percent_of_their_mean_size": null}, "CCSD(T) against ωB97M-V": {"on_each_member's_sign": {"agree": 2, "disagree": 0}, "on_each_pair's_order": {"agree": 0, "disagree": 0, "too_close_to_tell": 1}, "mean_difference": -0.09, "mean_absolute_difference_as_percent_of_the_mean_size": 8.0, "mean_absolute_difference_in_changes_between_members_as_percent_of_their_mean_size": null}}}, {"quantity": "standard potential against the hydrogen electrode, in V, with no outer waters", "methods_and_checks": ["Single points in def2-TZVPD and SMD water, with any CCSD(T) in a local approximation (DLPNO) and near its basis limit, on B3LYP-D4's structures and vibrations of the lowest forms that a learned potential proposed, at 25 °C. Each species' form was chosen by ωB97M-V, allowing for outer waters, and so needn't be its lowest without them, or in another method. Against 76 potentials that were measured, or follow from measured constants, ωB97M-V's values with no outer waters were 0.47 V off on average (83% of their mean size), with a mean error of +0.43. The other methods' average misses were: PBE0-D3(BJ) 0.36, r²SCAN-D4 0.27, LC-ωPBE-D3(BJ) 0.44, CCSD(T) 0.29 (on 12). Between like-charged cases that differ only in the ion or the ligand, the 104 changes were off by 29% of their measured mean size, and 99% of the 83 of 0.2 V or more had the right sign. Within one oxidation state, the 46 changes were off by 18% of their measured mean size, and 100% of the 35 of 0.2 V or more had the right sign. The check of ωB97M-V, whose marks were 0.3 V, 50% and 85%, was missed."], "members": [{"member": "q = −1", "note": "[TeOF₃(OH)₂]⁻ + 2 H⁺ + 2 e⁻ ⇌ [TeF₃(OH)₂]⁻ + H₂O.", "ωB97M-V": 1.18, "PBE0-D3(BJ)": 1.18, "r²SCAN-D4": 1.04, "LC-ωPBE-D3(BJ)": 1.14, "CCSD(T)": 1.09}, {"member": "q = −2", "note": "[TeO₂F₃(OH)]²⁻ + 2 H⁺ + 2 e⁻ ⇌ [TeOF₃(OH)]²⁻ + H₂O.", "ωB97M-V": 1.03, "PBE0-D3(BJ)": 1.04, "r²SCAN-D4": 0.89, "LC-ωPBE-D3(BJ)": 0.99, "CCSD(T)": 0.95}], "agreement": {"margin": 0.05, "all methods": {"on_each_member's_sign": {"agree": 2, "disagree": 0}, "on_each_pair's_order": {"agree": 1, "disagree": 0}}, "PBE0-D3(BJ) against ωB97M-V": {"on_each_member's_sign": {"agree": 2, "disagree": 0}, "on_each_pair's_order": {"agree": 1, "disagree": 0}, "mean_difference": 0.005, "mean_absolute_difference_as_percent_of_the_mean_size": 0.5, "mean_absolute_difference_in_changes_between_members_as_percent_of_their_mean_size": 6.7}, "r²SCAN-D4 against ωB97M-V": {"on_each_member's_sign": {"agree": 2, "disagree": 0}, "on_each_pair's_order": {"agree": 1, "disagree": 0}, "mean_difference": -0.14, "mean_absolute_difference_as_percent_of_the_mean_size": 12.7, "mean_absolute_difference_in_changes_between_members_as_percent_of_their_mean_size": 0.0}, "LC-ωPBE-D3(BJ) against ωB97M-V": {"on_each_member's_sign": {"agree": 2, "disagree": 0}, "on_each_pair's_order": {"agree": 1, "disagree": 0}, "mean_difference": -0.04, "mean_absolute_difference_as_percent_of_the_mean_size": 3.6, "mean_absolute_difference_in_changes_between_members_as_percent_of_their_mean_size": 0.0}, "CCSD(T) against ωB97M-V": {"on_each_member's_sign": {"agree": 2, "disagree": 0}, "on_each_pair's_order": {"agree": 1, "disagree": 0}, "mean_difference": -0.085, "mean_absolute_difference_as_percent_of_the_mean_size": 7.7, "mean_absolute_difference_in_changes_between_members_as_percent_of_their_mean_size": 6.7}}}]}